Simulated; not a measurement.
{"formula": "MgTiO3", "space_group": "R-3", "property": "the electronic and static permittivities, Born charges and optical vibrations at Γ", "method": {"name": "the dielectric response, starting from the crystal as relaxed in PBE0", "program": "our DFT code", "run_in": "PBE0", "as_run": ["Our DFT code calculated the response to a field and the vibrations at Γ by perturbation theory in PBE0, for the relaxed crystal. The force constants come from a coarser k-mesh than usual, and are corrected by the change that r²SCAN shows between the two."], "by_quantity": ["birefringence: PBE0, of the electrons alone, at long wavelengths; in size", "refractive index: PBE0, of the electrons alone, at long wavelengths"], "in_general": "Perturbation theory gives the electronic permittivity and, except in most magnets, the Born charges. Where it can't take the ground state's functional, another stands in. Harmonic vibrations give the ions' part. Against measurements, r²SCAN's electronic permittivity was typically 5% off (HSE06's 2%), at worst 31% high or 66% low, and the top frequency 3%. Across 120 crystals, r²SCAN's static permittivity was typically 4% off below 20, and 21% above. Our DFT code gives the electrons' response and force constants. A repeat uses VASP. Our own scripts take slopes where runs give only forces or Berry phases, impose symmetry and sum rules, find the modes, and apply Gonze and Lee's formulas."}, "notes": ["Our DFT code calculated the response to a field and the vibrations at Γ by perturbation theory in PBE0, for the relaxed crystal. The force constants come from a coarser k-mesh than usual, and are corrected by the change that r²SCAN shows between the two."], "values": {"electronic_permittivity": 4.06, "static_permittivity": 18.0, "refractive_index": 2.016, "birefringence": 0.229, "lowest_optical_vibration_at_Γ_in_cm⁻¹": 225, "highest_vibration_at_Γ_without_the_longitudinal_shift_in_cm⁻¹": 729, "highest_vibration_at_Γ_with_the_longitudinal_shift_in_cm⁻¹": 834}, "structure": {"cell": {"a": 5.043, "c": 13.87}, "sites": [["Mg", "6c", 0, 0, 0.1448], ["Ti", "6c", 0, 0, 0.3555], ["O", "18f", 0.0172, 0.3726, 0.9205]], "relaxed_in": "PBE0", "starting_structure": "a measured one from the Crystallography Open Database"}, "notes_on_the_results": {"notes": ["Electronic permittivity ε∞, with the ions held: 4.36 in the plane of a and b and 3.46 along c, with a mean of 4.06. Well below the gap and above the vibrations, the mean gives a refractive index of 2.016, and the birefringence is 0.229, with the lower index for a field along c.", "Born charges in e, as means over directions: Mg +2.39 (principal values +2.25, +2.25 and +2.66), Ti +4.69 (principal values +3.06, +5.50 and +5.50), O −2.36 (principal values −3.57, −2.18 and −1.33).", "Static permittivity, with the ions free and the cell held: 21.0 in the plane of a and b and 12.0 along c, with a mean of 18.0. Of the 13.9 that the ions add to the mean, 5.08 comes from the vibration at 322 cm⁻¹ (kinetic energy 52% Mg and 40% O), 3.21 from that at 272 cm⁻¹ (40% O, 35% Ti and 26% Mg) and 2.13 from that at 305 cm⁻¹ (53% O and 46% Mg). The polar vibrations' mean frequency, weighted by what each adds and taken over inverse squares, is 328 cm⁻¹.", "Optical vibrations at Γ, without the longitudinal shift, run from 225 to 729 cm⁻¹, and number 27. The lowest one's kinetic energy is 74% Ti and 24% Mg, and the highest one's 93% O. With the field that a long polar wave brings, the highest frequency in any direction is 834 cm⁻¹, and that vibration's kinetic energy is 66% O and 28% Ti."]}, "run_times": {"this_calculation": ["Our DFT code, PBE0 DFPT Γ-point phonons with their ground state (10 atoms, 4×4×4 k-mesh): 5.7 min on 16 vCPUs (Intel Xeon).", "Our DFT code, r²SCAN DFPT Γ-point phonons with their ground state, 2 runs (10 atoms): 85 s (98 k-points) and 96 s (4×4×4 k-mesh) on 16 vCPUs (Intel Xeon).", "Our DFT code, PBE0 single point (10 atoms, 3×3×3 k-mesh): 26 s on 16 vCPUs (Intel Xeon).", "Our DFT code, PBE0 DFPT permittivity and Born charges with their ground state (10 atoms, 3×3×3 k-mesh): 2.9 min on 16 vCPUs (Intel Xeon).", "Together these used 3.2 vCPU-hours."]}}